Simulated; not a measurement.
{"formula": "AgTaF6", "space_group": "R-3", "property": "Seebeck coefficient against doping and temperature", "of": {"carriers": "holes"}, "method": {"name": "Boltzmann equation at a constant relaxation time, on HSE06's bands with spin–orbit coupling, as our own script fitted them to its levels and r²SCAN's", "program": "The DFT code and BoltzTraP2 26.3.1", "known_error": "In our only tests with gaps over 1 eV in r²SCAN, on three oxides and TiCoSb, whose gaps reach 2.2 eV, it fell short of all 14 measured coefficients, typically by a third."}, "notes": ["BoltzTraP2 interpolated the bands from 59 k-points that symmetry leaves distinct, and misses further points near the edges by about 1 meV.", "Each mass is that of one parabolic band with as many holes and the same conductivity or Seebeck coefficient.", "The values without an axis are for grains of all orientations side by side.", "While one sign of carrier conducts, the coefficient depends on how the relaxation time changes with energy, and not on its length. The second set of values has scattering in proportion to the density of states, which in doped crystals missed measurements by more, nearly always falling short, and sometimes had the wrong sign.", "Doping only moves the Fermi level in the static crystal's bands, which is crude at 10²¹ per cm³. Phonon drag and polarons are left out, and whether the crystal can be so doped or so heated isn't calculated.", "The remaining notes are on the crystal's structure and ground state.", "r²SCAN puts Cu's and Ag's filled d levels too high, so such a compound's gap is typically 1 to 2 eV too narrow, and can close.", "With spin–orbit coupling a gap in r²SCAN is usually too narrow, so it needn't be nearer the real one than the gap without."], "caution": "Some of these results are doubtful; see the notes after them.", "values": {"net_doping_per_cm3": [1e+18, 1e+19, 1e+20, 1e+21], "seebeck_coefficient_microvolt_per_K": {"300 K": [844, 646, 448, 249], "600 K": [878, 680, 482, 282], "900 K": [888, 689, 490, 290]}, "seebeck_coefficient_with_scattering_by_density_of_states_microvolt_per_K": {"300 K": [817, 619, 421, 227], "600 K": [874, 675, 477, 278], "900 K": [888, 690, 491, 292]}, "seebeck_coefficient_by_axis_microvolt_per_K": {"a": {"300 K": [842, 644, 446, 247], "600 K": [878, 679, 480, 281], "900 K": [887, 688, 490, 290]}, "c": {"300 K": [847, 649, 450, 252], "600 K": [880, 682, 483, 283], "900 K": [888, 690, 491, 291]}}, "conductivity_over_relaxation_time_1e18_per_ohm_m_s": {"300 K": [0.0032, 0.032, 0.32, 3.1], "600 K": [0.0021, 0.021, 0.21, 2.1], "900 K": [0.0016, 0.016, 0.16, 1.5]}, "conductivity_over_relaxation_time_by_axis_1e18_per_ohm_m_s": {"a": {"300 K": [0.0029, 0.029, 0.28, 2.7], "600 K": [0.0019, 0.019, 0.19, 1.8], "900 K": [0.0014, 0.014, 0.14, 1.3]}, "c": {"300 K": [0.004, 0.04, 0.4, 3.8], "600 K": [0.0027, 0.027, 0.27, 2.6], "900 K": [0.002, 0.02, 0.2, 1.9]}}, "fermi_level_below_the_valence_band_top_eV": {"300 K": [-0.2, -0.14, -0.08, -0.02], "600 K": [-0.45, -0.33, -0.21, -0.09], "900 K": [-0.71, -0.53, -0.35, -0.17]}, "conductivity_mass_in_electron_masses": {"300 K": [8.7, 8.7, 8.7, 9.1], "600 K": [13, 13, 13, 14], "900 K": [18, 18, 18, 19]}, "seebeck_mass_in_electron_masses": {"300 K": [15, 15, 15, 15], "600 K": [9.9, 9.9, 9.8, 9.5], "900 K": [7.0, 7.0, 7.0, 6.8]}, "highest_power_factor_over_relaxation_time_1e10_W_per_m_K2_s": {"300 K": 19, "600 K": 16, "900 K": 13}, "doping_at_that_power_factor_per_cm3": {"300 K": 1e+21, "600 K": 1e+21, "900 K": 1e+21}, "seebeck_coefficient_at_that_power_factor_microvolt_per_K": {"300 K": 249, "600 K": 282, "900 K": 290}, "gap_of_these_bands_eV": 5.26}, "structure": {"cell": {"a": 5.273, "c": 16.139}, "sites": [["Ag", "3a", 0, 0, 0], ["Ta", "3b", 0, 0, 0.5], ["F", "18f", 0.0003, 0.2944, 0.5689]], "relaxed_in": "r²SCAN", "starting_structure": "a calculated one from the Alexandria database"}, "ground_state": {"method": "r²SCAN", "program": "dft", "energy_above_hull_meV_per_atom": 6, "magnetic_order": "none"}, "notes_on_the_results": {"notes": ["The holes are so heavy that they may hop rather than move in bands, which the calculation assumes.", "The bands are r²SCAN's, corrected by a fit to HSE06's own levels at 46 k-points. Near the edges the fit misses a point that is left out of it by about 1 meV, on average.", "The bands have a gap of 5.26 eV, against a gap of 3.72 eV in r²SCAN with spin–orbit coupling.", "Within 0.3 eV of their top, the valence bands have maxima at the zone-boundary point k = (0.5, 0, 0.5) (one valley), at the zone-boundary point k = (0, 0, 1.5) (one valley), at the zone-boundary point k = (0.5, 0, 0.5) (3 valleys, 0.04 eV lower) and at the zone-boundary point k = (0, 0, 1.5) (one valley, 0.05 eV lower). Here k is in the reciprocal axes of the conventional cell. Valleys with a barrier of under 15 meV between them count as one.", "The highest power factor is sought among the dopings of 10¹⁷ to 10²¹ per cm³ that give the coefficient the carriers' own sign, and leave the Fermi level within 0.5 eV of the gap. At 300, 600 and 900 K it is still rising at one of those limits.", "The remaining notes are on the crystal's structure and ground state.", "The crystal lies 6 meV per atom above another structure of this formula, a measured one (COD 1509333) in space group P4_2/mcm."]}, "run_times": {"this_property": ["r²SCAN+SOC single point with band energies, 2 runs (8 atoms, 81 k-points): 8 s (bands at 56 k-points) and 9 s (bands at 43 k-points) on 16 vCPUs (Intel Xeon).", "r²SCAN+SOC single point with band energies (8 atoms, 81 k-points, bands at 10 k-points): 10 s on 4 vCPUs (Intel Xeon).", "Gaussian-process model of a hybrid's correction to the bands, 3 runs: 1 to 2 s each on 4 vCPUs (AMD EPYC), summing to 4 s.", "HSE06+SOC single point with band energies, 2 runs (8 atoms, 50 k-points, light settings): 65 s (bands at 16 k-points) and 95 s (bands at 20 k-points) on 16 vCPUs (Intel Xeon).", "BoltzTraP2, band interpolation and Boltzmann transport (8 atoms, 9 bands, 59 irreducible k-points): 6 s on 4 vCPUs (AMD EPYC).", "BoltzTraP2, band interpolation and search for valleys (8 atoms, 9 bands, 59 irreducible k-points): 3 s on 4 vCPUs (AMD EPYC).", "Together these used 49 vCPU-minutes."]}}